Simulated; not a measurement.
{"formula": "Sc4PtZn3", "space_group": "P4/mmm", "property": "optical response and colour of a metal", "method": {"name": "r²SCAN", "program": "dft", "known_error": "In our tests on 21 metals, its reflectance near 633 nm missed the measured one by 4 percentage points in the median, but by 19 to 28 in copper, TiN and AuAl₂, and in an earlier test by 38 in VN."}, "notes": ["The spectrum is that of independent particles, without local fields or spin–orbit coupling. The free electrons' damping isn't calculated, but taken as 0.1 eV. The transitions between bands are smeared by 0.1 eV, and their lifetimes, which would smooth peaks and dips, are left out.", "A reflectance is a flat surface's at normal incidence, and the colour is that of its mirror reflection in daylight. They and ε are means over polarisations. The film is free-standing and has that mean ε, and the sunlight is AM1.5G. The sphere is far smaller than the wavelength, and a value for a range is a mean over photon energy.", "The lowest plasmon is taken as the first energy at which ε₁ rises through zero with an ε₂ under 2, or under 5 if that zero is sharp. The strongest peak of energy loss can lie far higher. Over 8 eV ε₁ often grazes zero, so the plasmon can be many eV wide, and another zero could have counted. Its energy hasn't been tested against measurement."], "caution": "The crystal's structure or ground state is in some doubt; see the notes after the results.", "structure": {"cell": {"a": 3.33, "c": 13.161}, "sites": [["Sc", "2g", 0, 0, 0.1202], ["Sc", "2g", 0, 0, 0.3732], ["Pt", "1c", 0.5, 0.5, 0], ["Zn", "1d", 0.5, 0.5, 0.5], ["Zn", "2h", 0.5, 0.5, 0.249]], "relaxed_in": "r²SCAN", "starting_structure": "a guess, made by putting other elements into a known structure and scaling its cell"}, "values": {"unscreened_plasma_energy_of_free_electrons_eV": 4.49, "least_unscreened_plasma_energy_over_polarisations_eV": 3.92, "polarisation_of_plasmon_and_onset": "across c", "lowest_plasmon_eV": 13.0, "interband_onset_eV": null, "reflectance_percent": {"450 nm": 40, "550 nm": 47, "633 nm": 51, "650 nm": 52}, "permittivity_at_633_nm": {"ε1": -1.8, "ε2": 14}, "interband_ε2": {"0.5 eV": 26, "0.75 eV": 9.3, "1 eV": 17, "1.25 eV": 21, "1.5 eV": 17, "2 eV": 13, "3 eV": 9.5, "5 eV": 11}, "plasmonic_quality_−ε1/ε2_at_633_nm": 0.13, "colour_CIELAB": {"L*": 74, "a*": 1, "b*": 7, "C*": 7}, "sunlight_absorbed_by_an_opaque_piece_percent": 46, "daylight_through_a_10_nm_film_percent": 35, "width_of_hyperbolic_range_eV": 0.0, "absorption_of_a_small_sphere_in_water_um2_per_um3": {"400 to 700 nm": 21, "700 to 1350 nm": 7.6}, "mean_interband_ε2_from_800_to_2500_nm": 16}, "ground_state": {"method": "r²SCAN", "program": "dft", "energy_above_hull_meV_per_atom": 12, "magnetic_order": "none"}, "notes_on_the_results": {"notes": ["The free electrons' plasma energy is 4.49 eV (4.7 across c and 3.9 along c). The plasmon is given for light polarised across c, where the crystal conducts best. That polarisation's ε₁ first rises through zero at 2.53 eV, but with an ε₂ of 11 that is too damped to count as a plasmon. The lowest zero that is sharp, or has little loss, is the plasmon at 13.00 eV.", "Up to 8 eV, the mean ε₂ of the transitions between bands has local peaks of 21 at 1.2 eV and 11 at 4.8 eV. For light polarised across c, the ε₂ of the transitions between bands is already over 1 at 0.3 eV, the lowest energy that is looked at, so no onset is given. A clear window, in which it stays under 1 just above the plasmon, is looked for only where the plasmon lies under 5 eV.", "The absorption of a small sphere of it in water has no strong, clear peak between 0.5 and 5 eV, but rises to 46 μm² per μm³ by 5 eV. The sphere's plasmon needs ε₁ near −3.5 and a small ε₂.", "From 0.89 eV to 1.22 eV, ε₁ is negative for one polarisation and positive for another, and that is the widest of several such stretches. But to count as hyperbolic it has to be larger in size than ε₂ in both, and no such range is 0.05 eV wide. Within that stretch it comes nearest at 1.07 eV, where ε is −5.5 + 18i across c and 3.9 + 26i along c.", "The remaining notes are on the crystal's structure and ground state.", "Another structure of this formula, one from Alexandria in space group Pmmm, lies 10 meV per atom below the crystal."]}, "run_times": {"this_property": ["r²SCAN single point with independent-particle optics (8 atoms, 392 k-points, 121 bands, k·p interpolation between the k-points): 2.1 min on 4 vCPUs (Intel Xeon)."]}}